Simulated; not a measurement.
{"formula": "C14H16O4S", "space_group": "P-1", "property": "electric field gradients and quadrupole couplings", "method": {"name": "r²SCAN+rVV10", "program": "dft", "known_error": "In our tests on 74 crystals, 83 quadrupole couplings of various elements lay typically 10% from the measured ones, and within 25% four times in five, though small ones can be far off."}, "notes": ["The gradients are for atoms at rest. Vzz is the tensor's principal value of largest size. A coupling is the size of eQVzz/h, for the isotope's tabulated quadrupole moment Q (Stone, IAEA, INDC(NDS)-0833, 2021). A site's number counts its element's sites in the structure's order.", "Our tests had no ²H. Where water or a CH₃, NH₃ or NH₄ group turns, a measured coupling is an average, and can be far smaller.", "The remaining notes are on the crystal's structure and ground state.", "In a crystal of molecules, the gap in r²SCAN+rVV10 was typically 35 to 45% narrower than by G₀W₀ in our tests."], "caution": "Some of these results are doubtful; see the notes after them.", "values": {"sites": {"C1": {"Vzz_1e21_V_per_m2": 5.26, "asymmetry": 0.2}, "C2": {"Vzz_1e21_V_per_m2": 1.15, "asymmetry": 0.88}, "C3": {"Vzz_1e21_V_per_m2": 1.23, "asymmetry": 0.63}, "C4": {"Vzz_1e21_V_per_m2": -1.14, "asymmetry": 0.15}, "C5": {"Vzz_1e21_V_per_m2": 1.66, "asymmetry": 0.35}, "C6": {"Vzz_1e21_V_per_m2": -3.5, "asymmetry": 0.56}, "C7": {"Vzz_1e21_V_per_m2": -2.49, "asymmetry": 0.3}, "C8": {"Vzz_1e21_V_per_m2": 1.07, "asymmetry": 0.88}, "C9": {"Vzz_1e21_V_per_m2": -2.09, "asymmetry": 0.24}, "C10": {"Vzz_1e21_V_per_m2": -1.96, "asymmetry": 0.65}, "C11": {"Vzz_1e21_V_per_m2": 0.96, "asymmetry": 0.21}, "C12": {"Vzz_1e21_V_per_m2": -4.72, "asymmetry": 0.83}, "C13": {"Vzz_1e21_V_per_m2": 0.93, "asymmetry": 0.15}, "C14": {"Vzz_1e21_V_per_m2": 1.1, "asymmetry": 0.32}, "H1": {"Vzz_1e21_V_per_m2": 2.68, "asymmetry": 0.08, "isotope": "2H", "quadrupole_coupling_size_MHz": 0.185, "highest_NQR_line_MHz": 0.143}, "H2": {"Vzz_1e21_V_per_m2": 2.66, "asymmetry": 0.0, "isotope": "2H", "quadrupole_coupling_size_MHz": 0.184, "highest_NQR_line_MHz": 0.138}, "H3": {"Vzz_1e21_V_per_m2": 2.66, "asymmetry": 0.06, "isotope": "2H", "quadrupole_coupling_size_MHz": 0.184, "highest_NQR_line_MHz": 0.141}, "H4": {"Vzz_1e21_V_per_m2": 2.76, "asymmetry": 0.03, "isotope": "2H", "quadrupole_coupling_size_MHz": 0.19, "highest_NQR_line_MHz": 0.144}, "H5": {"Vzz_1e21_V_per_m2": 2.77, "asymmetry": 0.03, "isotope": "2H", "quadrupole_coupling_size_MHz": 0.191, "highest_NQR_line_MHz": 0.145}, "H6": {"Vzz_1e21_V_per_m2": 2.66, "asymmetry": 0.04, "isotope": "2H", "quadrupole_coupling_size_MHz": 0.184, "highest_NQR_line_MHz": 0.14}, "H7": {"Vzz_1e21_V_per_m2": 2.76, "asymmetry": 0.03, "isotope": "2H", "quadrupole_coupling_size_MHz": 0.191, "highest_NQR_line_MHz": 0.144}, "H8": {"Vzz_1e21_V_per_m2": 2.83, "asymmetry": 0.03, "isotope": "2H", "quadrupole_coupling_size_MHz": 0.195, "highest_NQR_line_MHz": 0.148}, "H9": {"Vzz_1e21_V_per_m2": 2.85, "asymmetry": 0.04, "isotope": "2H", "quadrupole_coupling_size_MHz": 0.197, "highest_NQR_line_MHz": 0.15}, "H10": {"Vzz_1e21_V_per_m2": 2.78, "asymmetry": 0.04, "isotope": "2H", "quadrupole_coupling_size_MHz": 0.192, "highest_NQR_line_MHz": 0.146}, "H11": {"Vzz_1e21_V_per_m2": 2.73, "asymmetry": 0.06, "isotope": "2H", "quadrupole_coupling_size_MHz": 0.188, "highest_NQR_line_MHz": 0.144}, "H12": {"Vzz_1e21_V_per_m2": 2.78, "asymmetry": 0.05, "isotope": "2H", "quadrupole_coupling_size_MHz": 0.192, "highest_NQR_line_MHz": 0.147}, "H13": {"Vzz_1e21_V_per_m2": 2.75, "asymmetry": 0.03, "isotope": "2H", "quadrupole_coupling_size_MHz": 0.19, "highest_NQR_line_MHz": 0.144}, "H14": {"Vzz_1e21_V_per_m2": 2.78, "asymmetry": 0.04, "isotope": "2H", "quadrupole_coupling_size_MHz": 0.192, "highest_NQR_line_MHz": 0.146}, "H15": {"Vzz_1e21_V_per_m2": 2.85, "asymmetry": 0.04, "isotope": "2H", "quadrupole_coupling_size_MHz": 0.197, "highest_NQR_line_MHz": 0.149}, "H16": {"Vzz_1e21_V_per_m2": 2.8, "asymmetry": 0.04, "isotope": "2H", "quadrupole_coupling_size_MHz": 0.194, "highest_NQR_line_MHz": 0.147}, "O1": {"Vzz_1e21_V_per_m2": -14.2, "asymmetry": 0.18, "Vzz_axis": "at 90° to its shortest bond (to C)", "isotope": "17O", "quadrupole_coupling_size_MHz": 8.8, "highest_NQR_line_MHz": 2.62}, "O2": {"Vzz_1e21_V_per_m2": 16.4, "asymmetry": 0.53, "Vzz_axis": "at 28° to its shortest bond (to C)", "isotope": "17O", "quadrupole_coupling_size_MHz": 10.1, "highest_NQR_line_MHz": 2.9}, "O3": {"Vzz_1e21_V_per_m2": 15.8, "asymmetry": 0.72, "Vzz_axis": "at 34° to its shortest bond (to C)", "isotope": "17O", "quadrupole_coupling_size_MHz": 9.77, "highest_NQR_line_MHz": 2.71}, "O4": {"Vzz_1e21_V_per_m2": 15.9, "asymmetry": 0.73, "Vzz_axis": "at 30° to its shortest bond (to C)", "isotope": "17O", "quadrupole_coupling_size_MHz": 9.82, "highest_NQR_line_MHz": 2.71}, "S": {"Vzz_1e21_V_per_m2": 16.2, "asymmetry": 0.64, "isotope": "33S", "quadrupole_coupling_size_MHz": 27.3, "highest_NQR_line_MHz": 14.5}}}, "structure": {"cell": {"a": 7.937, "b": 8.689, "c": 10.209, "alpha": 106.92, "beta": 91.88, "gamma": 111.7}, "sites": [["C", "2i", 0.0479, -0.0093, 0.1993], ["C", "2i", 0.0959, 0.7175, 0.2867], ["C", "2i", 0.1446, 0.036, 0.3407], ["C", "2i", 0.1693, 0.6988, 0.1505], ["C", "2i", 0.1692, 0.9021, 0.3839], ["C", "2i", 0.1979, 0.5404, 0.0888], ["C", "2i", 0.1996, 0.8115, 0.0753], ["C", "2i", 0.2133, 0.3671, 0.435], ["C", "2i", 0.2183, 0.1989, 0.4391], ["C", "2i", 0.2611, 0.9632, 0.5163], ["C", "2i", 0.3098, 0.8671, 0.6004], ["C", "2i", 0.3884, 0.6885, 0.9515], ["C", "2i", 0.4278, 0.6472, 0.8052], ["C", "2i", 0.4393, 0.2143, 0.9419], ["H", "2i", 0.0238, 0.0987, 0.181], ["H", "2i", 0.0548, 0.3345, 0.7323], ["H", "2i", 0.0819, 0.1237, 0.8248], ["H", "2i", 0.1111, 0.3981, 0.4949], ["H", "2i", 0.1307, 0.6326, 0.333], ["H", "2i", 0.1785, 0.3612, 0.3289], ["H", "2i", 0.2306, 0.8591, 0.6858], ["H", "2i", 0.2997, 0.5823, 0.7324], ["H", "2i", 0.2831, 0.7339, 0.5355], ["H", "2i", 0.3457, 0.4768, 0.4792], ["H", "2i", 0.3584, 0.2938, 0.9574], ["H", "2i", 0.3599, 0.0899, 0.9562], ["H", "2i", 0.4554, 0.93, 0.6453], ["H", "2i", 0.5034, 0.5628, 0.7906], ["H", "2i", 0.4721, 0.1911, 0.8372], ["H", "2i", 0.5129, 0.7681, 0.7872], ["O", "2i", 0.1516, 0.4141, 0.1294], ["O", "2i", 0.1598, 0.9503, 0.0942], ["O", "2i", 0.2771, 0.5273, 0.9704], ["O", "2i", 0.28, 0.7926, 0.9622], ["S", "2i", 0.318, 0.1865, 0.5865]], "relaxed_in": "r²SCAN+rVV10", "starting_structure": "a measured one from the Crystallography Open Database"}, "ground_state": {"method": "r²SCAN+rVV10", "program": "dft", "energy_above_hull_meV_per_atom": 180, "magnetic_order": "none"}, "notes_on_the_results": {"notes": ["By Löwdin's projections, O2's p orbital along the axis of Vzz holds 1.26 electrons, and the two across it 1.71 each on average; O3's p orbital along the axis of Vzz holds 1.27 electrons, and the two across it 1.72 each on average; O4's p orbital along the axis of Vzz holds 1.27 electrons, and the two across it 1.71 each on average. These counts move charge from anions to cations, so they compare only between sites with like neighbours, and to about 0.03 electron. In our tests such counts followed large changes of a gradient, but not always those of about 10%.", "Where the asymmetry is near 1, Vzz's sign and axis say little."]}, "run_times": {"this_property": ["r²SCAN+rVV10 single point with electric field gradients (70 atoms, 72 k-points): 19 s on 16 vCPUs (AMD EPYC).", "r²SCAN+rVV10 single point (70 atoms, 72 k-points): 71 s on 16 vCPUs (Intel Xeon).", "Together these used 24 vCPU-minutes."]}}